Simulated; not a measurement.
{"formula": "BaCd(CO3)2", "space_group": "R-3", "property": "spin–orbit splittings at the band edges", "method": {"name": "r²SCAN with spin–orbit coupling", "program": "dft", "known_error": "In our tests on 11 semiconductors with no atom heavier than tellurium, r²SCAN's split-off energies were typically 5% under the measured ones (in Carrier and Wei, arXiv:cond-mat/0403409), while its gaps are usually too narrow, and its spin splittings have had only one test against measurement (Sakano et al., arXiv:1205.3005)."}, "notes": ["The bands, and so the gap, were made self-consistent with spin–orbit coupling, with no atom moved.", "The crystal has an inversion, which with time reversal keeps every level twofold, so no band's spins are split.", "Coordinates of k are in the reciprocal axes of the conventional cell.", "The remaining notes are on the crystal's structure and ground state.", "The gap in r²SCAN is typically 20 to 30% too narrow, by our tests."], "structure": {"cell": {"a": 5.176, "c": 17.956}, "sites": [["Ba", "3a", 0, 0, 0], ["Cd", "3b", 0, 0, 0.5], ["C", "6c", 0, 0, 0.2423], ["O", "18f", 0.0605, 0.2732, 0.2441]], "relaxed_in": "r²SCAN", "starting_structure": "a calculated one, made by putting other elements into a structure from the Materials Project or the Crystallography Open Database and relaxing it with the learned potential PET-OMat"}, "values": {"r²SCAN_gap_without_the_coupling_eV": 4.18, "r²SCAN_gap_with_the_coupling_eV": 4.18, "valence_top_at": "zone-boundary point k = (0.5, 0, 0.5)", "conduction_bottom_at": "Γ", "valence_spin_splitting_meV": 0, "valence_spin_splitting_coefficient_α_eV_Å": 0, "conduction_spin_splitting_meV": 0, "conduction_spin_splitting_coefficient_α_eV_Å": 0}, "ground_state": {"method": "r²SCAN", "program": "dft", "energy_above_hull_meV_per_atom": 31, "magnetic_order": "none"}, "notes_on_the_results": {"notes": ["Without the coupling, neither edge is a threefold level that lies clear of the other bands, so no split-off energy is given."]}, "run_times": {"this_property": ["r²SCAN+SOC single point with band energies (10 atoms, 81 k-points, with a search for the band edges over many further k-points): 9 s on 16 vCPUs (Intel Xeon)."]}}